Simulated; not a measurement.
{"formula": "RbNa7Co2O6", "space_group": "C2/m", "property": "surface energy and band edges", "of": {"face": "(0 0 1)", "termination": "half a plane of Rb, with NaO at 1.12 Å beneath it as cut"}, "method": {"name": "r²SCAN+U (U = 2.3 eV on Co) on a slab, with HSE06 for the band edges that are marked so", "program": "dft", "known_error": "Magnets with a gap are untested, and on ten faces of other crystals ionisation energies were on average 0.8 eV too low in r²SCAN and 0.4 eV off in HSE06, and up to 1.7 and 1.1 too low. No slab in those tests had a U."}, "notes": ["The slab was started in the crystal's magnetic order, and no other was tried at the face.", "The band edges are the crystal's own, and leave out the face's states in the gap.", "The moments are sizes, for each element's outermost atoms, however deep those lie. Each is within a sphere whose radius is about 0.4 of its atom's shortest bond, so a change in that bond at the face changes the value by that alone.", "The cut leaves half of one plane on each side, and a face that ends in a whole plane can have very different values.", "The slab is bare and stoichiometric. A learned potential (PET-OMat) chose its cut and starting positions, from which r²SCAN+U relaxed it, with its middle held. A reconstruction may have been missed.", "The remaining notes are on the crystal's structure and ground state.", "In our tests on oxides, the gap in r²SCAN with a U missed measured ones by 0.5 eV on average, and was about as often too wide as too narrow.", "r²SCAN+U can choose the wrong magnetic order, or give one to a crystal that really has none."], "caution": "Some of these results are doubtful; see the notes after them.", "structure": {"cell": {"a": 10.708, "b": 4.357, "c": 10.724, "beta": 91.92}, "sites": [["Rb", "2a", 0, 0, 0], ["Na", "2d", 0, 0.5, 0.5], ["Na", "4i", 0.1439, 0, 0.7189], ["Na", "4i", 0.2361, 0, 0.4063], ["Na", "4i", 0.2743, 0, 0.1055], ["Co", "4i", 0.4136, 0, 0.7605], ["O", "4i", 0.3156, 0, 0.8968], ["O", "4i", 0.3236, 0, 0.6045], ["O", "4i", 0.4163, 0, 0.2734]], "relaxed_in": "r²SCAN+U (U = 2.3 eV on Co)", "starting_structure": "a measured one from the Crystallography Open Database", "slab": {"atoms": 64, "thickness_A": 21.4, "surface_cell": {"a": 5.78, "b": 8.45, "gamma": 72.8}}}, "values": {"surface_energy_J_per_m2": 0.48, "ionisation_energy_eV": 2.26, "electron_affinity_eV": 0.48, "ionisation_energy_hse06_eV": 2.8, "electron_affinity_hse06_eV": 0.16, "filled_surface_states_above_valence_top_eV": 0.14, "tensile_surface_stress_averaged_over_directions_N_per_m": 0.4, "outer_atoms_move_out_from_slab_middle_A": {"Rb": -0.22}, "moment_within_spheres_of_topmost_atoms_μB": {"Co": 2.37}, "their_moment_within_spheres_in_the_crystal_μB": {"Co": 2.37}}, "ground_state": {"method": "r²SCAN+U", "program": "dft", "energy_above_hull_meV_per_atom": 0, "magnetic_order": "antiferromagnetic"}, "notes_on_the_results": {"notes": ["Those differ slightly, which adds to the error of any difference between the runs, and can by itself fail a check.", "In HSE06 the crystal and the slab may have their open shells in different states, so its band edges are less sure.", "The cut breaks 8.6 Na–O (2.30 Å) and 8.6 Rb–O (3.12 Å) bonds per nm², besides 17.1 Rb–Na (3.11 to 3.47 Å) and 8.6 Rb–Co (3.47 Å) contacts, for the two new faces together.", "In the slab's middle, the orbitals that have a U started from the crystal's own filling. Near its faces they went on from a thinner slab's, which had started from that too. The free atoms were slightly shaken. Some or all of the outer Co ions ended in another filling than the crystal's. The outer ions' other fillings weren't searched, and one may lie lower."]}, "run_times": {"this_property": ["The learned potential PET-OMat, first guess at the structure, which DFT may not use (32 atoms): 13 s on 4 vCPUs (Intel Xeon).", "The learned potential PET-OMat, screening and relaxations of candidate slabs, 5 runs: from 12 s (at most 96 atoms) to 8.0 min (at most 200 atoms, 5 faces) on 16 vCPUs, summing to 19 min.", "r²SCAN+U single point, with its SCF unconverged (160 atoms, 4 k-points, spin-polarised, cell with vacuum): 52 min on 32 vCPUs (Intel Xeon).", "r²SCAN+U single point (160 atoms, 4 k-points, spin-polarised, cell with vacuum): 6.7 h on 32 vCPUs (AMD EPYC).", "r²SCAN+U single point, 10 runs (spin-polarised): from 19 s (32 atoms, 6 k-points, cell with vacuum) to 4.0 min (160 atoms, 4 k-points, cell with vacuum) on 16 vCPUs (AMD EPYC), summing to 12 min.", "r²SCAN+U single point, out of memory (160 atoms, 25 k-points, spin-polarised, cell with vacuum): 83 s on 32 vCPUs (Intel Xeon).", "r²SCAN+U relaxation in a fixed cell, 7 runs (spin-polarised): from 50 s (32 atoms, 24 k-points, 5 steps) to 11 min (160 atoms, 4 k-points, cell with vacuum, 6 steps) on 16 vCPUs, summing to 24 min.", "r²SCAN+U relaxation in a fixed cell (160 atoms, 4 k-points, spin-polarised, cell with vacuum, 30 steps): 30 min on 32 vCPUs (AMD EPYC).", "r²SCAN+U single point with band energies, 3 runs (spin-polarised): from 19 s (32 atoms, 24 k-points, bands at 1 k-point) to 9.7 min (160 atoms, 4 k-points, bands at 14 k-points, cell with vacuum) on 16 vCPUs (AMD EPYC), summing to 12 min.", "HSE06 single point (32 atoms, 24 k-points, spin-polarised): 57 s on 32 vCPUs (AMD EPYC).", "HSE06 single point (96 atoms, 2 k-points, spin-polarised, cell with vacuum): 2.1 h on 32 vCPUs (Intel Xeon).", "HSE06 single point (32 atoms, 6 k-points, spin-polarised, cell with vacuum): 23 min on 16 vCPUs (AMD EPYC).", "Together these used 352 vCPU-hours.", "These runs were for 4 cuts of its faces together."]}}